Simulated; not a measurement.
{"formula": "BaIn2Se4", "space_group": "Fddd", "property": "point defect", "of": {"defect": "In on Se's site", "site": ["Se", "32h", 0.0166, 0.0853, 0.7512]}, "method": {"name": "r²SCAN+rVV10 supercell at one k-point, searched from several starting structures in PBEsol, corrected for its size, and set against HSE06's band edges", "program": "VASP 6.6.1, with our DFT code for the band edges and the permittivity, and pydefect 0.10.1 for the correction"}, "notes": ["Charges from +3 to −3 were calculated, in a supercell of 56 atoms whose images lie 13.2 Å apart. There, at one mean-value k-point, away from Γ, VASP relaxed 25 defect structures with PBEsol, and then, with r²SCAN+rVV10, the best at each charge that the defect held. A relaxation stops, often at its first step in the second functional, once it is predicted to gain under 4 meV more in the first or 8 meV in the second, and that gain is counted. One that runs out of steps may have up to 50 meV left. The size correction (after Kumagai and Oba) uses a static permittivity of 8.0 to 10.6 by axis. Of three sites it is on the one that is lowest at a charge of −3, by 0.09 and 0.17 eV in PBEsol. Its other charges were started only there, and on another site its levels may differ. Of the four sites that Se has, only three were calculated.", "The remaining notes are on the crystal's structure and ground state.", "The gap in r²SCAN+rVV10 is typically 20 to 30% too narrow, by our tests."], "caution": "Some of these results are doubtful; see the notes after them.", "values": {"host_band_gap_eV": 2.67, "stable_charges": [3, 2, 1, -1], "further_charges_may_be_stable": true, "transition_levels": [{"charges": "+3/+2", "above_valence_band_eV": 0.39, "below_conduction_band_eV": 2.28}, {"charges": "+2/+1", "above_valence_band_eV": 0.7, "below_conduction_band_eV": 1.97}, {"charges": "+1/-1", "above_valence_band_eV": 2.1, "below_conduction_band_eV": 0.57}], "formation_energy_with_fermi_level_at_valence_band_top_eV": {"+3": -1.02, "+2": -0.64, "+1": 0.06, "-1": 4.27, "-3": 9.84}, "formation_energy_with_fermi_level_in_mid_gap_eV": 1.4, "growth_for_these_energies": {"favours_the_defect": "most", "chemical_potentials_from_elements_at_0_K_eV": {"In": -0.06, "Se": -1.25}, "in_equilibrium_with": ["solid Ba₂In₂Se₅ from the Materials Project", "solid InSe from the Materials Project"]}, "opposite_growth": {"chemical_potentials_from_elements_at_0_K_eV": {"In": -1.85, "Se": 0.0}, "in_equilibrium_with": ["elemental Se", "solid BaSe₃ from the Materials Project"], "adds_to_formation_energy_eV": 3.03}, "unpaired_electrons": {"+3": 0, "+2": 1, "+1": 0, "-1": 0}, "capture_of_a_carrier": {"charge_before": 2, "captures": "electron", "zero_phonon_line_eV": 1.97, "relaxation_energy_eV": 0.46, "mean_phonon_energy_meV": 15, "huang_rhys_factor": null, "classical_barrier_to_nonradiative_capture_eV": null, "emission_peak_if_radiative_eV": 1.51, "emission_width_at_300_K_eV": 0.37}}, "structure": {"origin_choice": 2, "cell": {"a": 13.639, "b": 22.529, "c": 22.768}, "sites": [["Ba", "8a", 0.125, 0.125, 0.125], ["Ba", "8b", 0.125, 0.125, 0.625], ["Ba", "16g", 0.125, 0.125, 0.3726], ["In", "32h", 0.0868, 0.3043, 0.2498], ["In", "32h", 0.1245, 0.2613, 0.7507], ["Se", "32h", 0.001, 0.25, 0.3372], ["Se", "32h", 0.0014, 0.2504, 0.6633], ["Se", "32h", 0.0043, 0.0927, 0.2488], ["Se", "32h", 0.0166, 0.0853, 0.7512]], "relaxed_in": "r²SCAN+rVV10", "starting_structure": "a calculated one from the Materials Project"}, "ground_state": {"method": "r²SCAN+rVV10", "program": "our DFT code", "energy_above_hull_meV_per_atom": 0, "magnetic_order": "none"}, "notes_on_the_results": {"notes": ["Aligned by the mean electrostatic potential, HSE06's valence-band top lies 0.27 eV below r²SCAN+rVV10's, and its conduction-band bottom 0.19 eV above r²SCAN+rVV10's, whose gap is 2.21 eV with the supercell's settings. Unless it is said below, a deep level stays put while those edges move, so its depth changes by that edge's shift.", "The level (+1/−1) takes more than one electron at once, but there the charge 0 lies 0.05 eV higher with its electron self-trapped (and its self-interaction taken out), so near that a negative U isn't shown.", "At a charge of −1, it has 2 In at 2.73 to 2.90 Å, 1 Se at 3.25 Å and 1 Ba at 3.26 Å, where Se had 2 In at 2.55 to 2.63 Å and 2 Ba at 3.35 Å (of which 1 Ba is now 4.49 Å away), and lies 1.2 Å off the site. At a charge of +1, it has 3 Se at 2.72 to 2.96 Å and 1 In at 3.08 Å, where Se had 2 In at 2.55 to 2.63 Å and 2 Ba at 3.35 Å (of which 2 Ba are now 3.98 to 5.35 Å away and 1 In is now 3.97 Å away), and lies 2.1 Å off the site, and one In atom has moved 2.0 Å off its site. At a charge of +2, with one unpaired electron and 59% of the atoms' spin on two In and one Se, it has 3 Se at 2.63 to 2.78 Å and 1 In at 2.92 Å, where Se had 2 In at 2.55 to 2.63 Å and 2 Ba at 3.35 Å (of which 2 Ba are now 4.18 to 5.55 Å away and 1 In is now 3.87 Å away), and lies 2.3 Å off the site, and one In atom has moved 1.7 Å off its site. At a charge of +3, it has 3 Se at 2.63 to 3.03 Å and 1 In at 2.74 Å, where Se had 2 In at 2.55 to 2.63 Å and 2 Ba at 3.35 Å (of which 2 Ba are now 3.89 to 5.27 Å away and 1 In is now 3.54 Å away), and lies 2.1 Å off the site, and one In atom has moved 1.1 Å away from the defect's site.", "At a charge of −3 it or the atoms near it can rearrange, but the best such structure that was found misses being stable by 0.23 eV where it comes nearest: it has 3 In at 2.71 to 3.00 Å, 1 Se at 2.86 Å and 1 Ba at 3.50 Å, where Se had 2 In at 2.55 to 2.63 Å and 2 Ba at 3.35 Å (of which 1 Ba is now 3.93 Å away), and lies 0.7 Å off the site, and one Se atom has moved 1.1 Å towards the defect's site.", "At a charge of +2 the defect can capture an electron from the conduction-band bottom, which frees 1.97 eV. The atoms then move, by 6.3 amu^½ Å in mass-weighted distance, and give 0.46 eV to phonons, so the emission peaks at 1.51 eV. Of that relaxation, 0.15 eV is the correction for the cell's size, mostly for the ions' polarisation beyond it. The motion and its forces are only those within the cell. By the forces that set off that motion, the phonons' mean energy is 15 meV. That makes the band 0.20 eV wide at half its height in the cold, and 0.37 eV at 300 K. The classical barrier to capture and the Huang–Rhys factor are too sensitive to the small forces that were left on the initial structure to be given. Any error in HSE06's gap passes into these energies. Stiff modes rule the phonons' mean energy, so a Huang–Rhys factor made from it would be a lower bound. In our tests in GaN, this method's emission peaks were 0.15 to 0.9 eV too low.", "Where this defect's charge is +3, +2 or −3, an atom has left its site, or a carrier lies some way off, so the defect has no clear centre. The size correction's point charge is then put at whichever of several places, among the defect's parts, makes the correction largest. One point charge describes so extended a defect only roughly, so those energies and their levels are less sure.", "With the Fermi level at the valence-band top, the formation energy is 2.22 eV at a charge of 0. By these runs that charge is never stable.", "With the Fermi level less than 0.34 eV above the valence-band top its energy is below zero, so it would form until it had pushed the Fermi level back.", "The size correction reaches 1.7 eV, so the energy at a charge of +3 is less sure. No charge more positive than +3 was calculated, though it may reach one, so a level may be missing, and the formation energy too high. At a charge of +1, +2 and +3 it has moved so far that it is really an interstitial beside a vacancy. Only the nearest neighbours are listed, so longer bonds may be left out. HSE06 often makes so wide a gap too narrow, by a few tenths of an eV or, in the widest, by over 2 eV, so levels may lie further from one edge or both than is given, and one just inside the true gap may be missed. The edges' error also passes into the formation energies of charged states, and of those with a shallow or localised carrier."], "on_the_method": {"known_error": "This sort of defect wasn't checked systematically, but donors' levels deeper than 0.1 eV were 0.4 eV from measured ones on average, and anion vacancies' 0.6 eV; formation energies were 0.5 eV off for Schottky and Frenkel pairs, nearly all in halides, and a like calculation of neutral oxygen vacancies was 0.8 eV off."}}, "run_times": {"this_property": ["Our DFT code, r²SCAN single point, 2 runs (56 atoms): 13 s (9 k-points) and 30 s (3×3×3 k-mesh) on 16 vCPUs (AMD EPYC).", "Our DFT code, r²SCAN single point with band energies, 3 runs (56 atoms): from 22 s (9 k-points, bands at 4 k-points) to 35 s (3×3×3 k-mesh, bands at 4 k-points) on 16 vCPUs (AMD EPYC), summing to 90 s.", "Our DFT code, HSE06 single point (56 atoms, 3 k-points): 6.6 min on 32 vCPUs (AMD EPYC).", "Our DFT code, r²SCAN DFPT Γ-point phonons, permittivity and Born charges with their ground state (56 atoms, 2×2×2 k-mesh, further k-points of its own for the field's response): 9.4 min on 16 vCPUs (AMD EPYC).", "pydefect, finite-size charge corrections, 33 runs: 2 to 3 s each on 4 vCPUs (AMD EPYC), summing to 76 s.", "Its runs, timed or not, include those on the perfect crystal, and any on an element, but not those behind its hull of competing phases."]}}